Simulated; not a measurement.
{"material": "amorphous SiO₂/largely crystalline HfO₂ with an oxide layer of 50% Ce and 50% Ti", "family": "dipole layers between amorphous silica and largely crystalline hafnia", "design": {"dopant": "Ti", "codopant": "Ce", "share": 50}, "added_cations_1e14_per_cm2": {"Ce": 3.63, "Ti": 3.63}, "method": "Learned potentials made this structure. NEP89 quenched the two films, and PET-MAD relaxed them, and then, with every mass set to 25 u, melted the middle of the stack at 5000 K, held it at 3200 K for 4.5 ps, cooled it to 1400 K in 9 ps and then to 100 K, and relaxed it. r²SCAN at 500 eV (PAW, Γ point, dipole correction) then relaxed it for up to 12 steps, towards 0.12 eV/Å. Atoms tagged 0 stayed where the potentials put them, and those tagged 2 moved as one body. The undoped stacks' and crystalline oxides' values were calculated beforehand in the DFT code, with the same PAW files. A threshold shift is the vacuum step of a blank, which is the same stack with a layer of HfO₂, less this stack's.", "check_against_measurements": "This method missed its check: for six elements, differences between mean shifts were 0.32 V off, where 0.25 was allowed and predicting no change gives 0.44. That supports a large change's direction, and not its size. The other quantities are unchecked. No measured shift was compared for Ce. Measured with Ti alone, in other stacks: about +0.25 V for 1 nm of its oxide (Maeng et al., Applied Physics Letters 96, 082905, 2010).", "limits": "There is no silicon channel, gate metal or fixed charge, and the layer was put at the interface by hand. The potentials have no explicit long-range electrostatics. PET-MAD's energies favour large dipoles more than r²SCAN's do, so it probably exaggerates differences between layers. The slab's free faces can set its gap. The melt's height is fixed by an assumed volume for each oxide, which the added thickness mostly repeats.", "note": "This is one small glass. Its step scatters from glass to glass by 0.6 to 1.2 V, depending on the layer, so only the mean of many is a prediction. A state's shares are as the DFT code divides it among the atoms, and another division would give other shares.", "zero_of_the_shifts": "The blank only adds HfO₂ to HfO₂, which should shift nothing, yet its vacuum step lies 0.26 ± 0.05 V from that of the stack with no layer, for an unknown cause. So the zero of these shifts is unsure by about that much, and those from the blank were mostly more negative than the measured ones.", "threshold_shift_of_all_cells_V": {"mean": -0.348, "standard_error": 0.055, "cells": 124, "mean_from_the_stack_with_no_layer": -0.085}, "r2SCAN": {"vacuum_step_hafnia_less_silica_eV": -1.051, "slab_gap_eV": 1.062, "highest_filled_state_shares": {"O": 0.95, "Si": 0.0, "Hf": 0.05, "Ti": 0.0, "Ce": 0.0}, "lowest_empty_state_shares": {"O": 0.03, "Si": 0.0, "Hf": 0.0, "Ti": 0.0, "Ce": 0.97}, "threshold_shift_V": -0.239, "largest_force_left_eV_per_angstrom": 0.116, "dopants": {"Ce": {"effective_coordination_number": 5.86, "oxygen_bond_angstrom": 2.288, "share_of_its_oxygens_on_Si": 0.33, "share_of_its_oxygens_on_Hf": 0.67}, "Ti": {"effective_coordination_number": 4.63, "oxygen_bond_angstrom": 1.905, "share_of_its_oxygens_on_Si": 0.45, "share_of_its_oxygens_on_Hf": 0.4}}, "Si_O_Si_bridges": 40, "oxygens_on_one_Si": 16, "O_O_bonds": 0}, "structure_from_the_learned_potentials": {"cell_angstrom": [10.5, 10.5, 29.0], "elements": "O O O Si O Si Si Si Si O O O Si O O Si O O Si O Si O O Si O Si O Si O Si O O O O O Si O O Si O Si O O O O O O Si O O O O O O O Si O Si Si Si Si O Si O O O O O Si O O O O Hf O Hf Hf O O O O O O O O O Hf Hf O O O Hf O Hf O O O O Hf O Hf O O O Hf O Hf Hf O O O O Hf Hf Hf O Hf Hf O Hf O O O Hf Hf Hf O O O Hf O Hf O O O O O O O O Hf O O O O O O O O Ti O Ce O Ce O Ce O Ce O Ti O O Ti O O O O Ti", "tags": "101001111001011111000011000010001111110101010010000100011110101101010100221221221222211121211122222122112111212212211112111122121221112121111222111111111111111111111111", "positions_angstrom": [[2.814, 5.208, 10.232], [8.64, 5.703, 7.515], [2.432, 9.835, 9.081], [5.654, 4.928, 6.705], [6.681, 10.021, 8.814], [5.965, 0.943, 9.061], [1.076, 1.155, 12.963], [1.473, 7.775, 11.97], [1.588, 4.795, 9.24], [6.353, 4.644, 8.151], [8.553, 8.902, 7.396], [2.164, 2.689, 14.494], [1.719, 0.686, 8.496], [6.864, 1.061, 12.292], [4.713, 7.983, 9.516], [7.592, 2.181, 11.317], [4.773, 9.952, 13.593], [9.17, 2.135, 10.948], [2.967, 1.622, 5.926], [2.766, 3.223, 5.615], [8.082, 9.222, 8.894], [2.188, 3.916, 7.984], [7.478, 7.823, 9.533], [0.241, 2.523, 10.693], [8.873, 7.211, 5.367], [7.969, 4.474, 8.361], [9.904, 9.843, 5.355], [2.728, 4.519, 6.569], [8.499, 5.719, 12.439], [0.227, 0.651, 5.896], [0.451, 7.987, 6.737], [4.494, 1.259, 5.433], [7.068, 3.622, 11.885], [9.214, 9.82, 9.888], [8.269, 4.699, 9.915], [3.118, 8.358, 9.289], [1.156, 1.554, 9.741], [6.088, 8.688, 11.589], [8.563, 2.838, 5.974], [3.639, 3.555, 12.215], [8.208, 5.837, 5.944], [6.875, 1.997, 9.878], [2.876, 1.287, 7.521], [8.548, 9.538, 12.467], [8.455, 3.114, 7.587], [5.592, 3.574, 5.839], [0.449, 0.981, 14.451], [9.53, 8.482, 6.183], [0.432, 0.506, 7.512], [6.58, 5.996, 5.896], [1.726, 0.815, 5.234], [2.449, 7.878, 10.68], [4.114, 5.325, 6.83], [0.811, 6.047, 8.523], [7.326, 1.817, 5.558], [6.083, 7.626, 10.362], [4.697, 7.982, 15.726], [9.748, 9.54, 11.423], [2.13, 5.451, 15.231], [1.43, 6.865, 7.271], [3.45, 3.349, 13.835], [1.761, 5.754, 6.12], [7.524, 5.109, 11.319], [0.435, 3.978, 10.026], [8.563, 4.352, 5.288], [10.472, 8.096, 11.47], [5.712, 1.647, 7.672], [4.625, 0.733, 9.935], [5.797, 2.002, 6.101], [6.228, 6.085, 10.957], [2.737, 7.598, 7.901], [9.898, 2.016, 5.592], [8.222, 2.979, 21.952], [9.695, 9.978, 23.337], [2.391, 7.027, 15.399], [9.697, 2.978, 23.337], [1.858, 8.228, 22.234], [5.231, 8.598, 18.365], [0.491, 4.726, 23.704], [2.971, 6.478, 21.949], [7.396, 2.918, 17.97], [5.692, 6.48, 21.755], [8.55, 1.229, 23.765], [3.299, 4.728, 23.763], [8.22, 6.481, 21.953], [1.596, 6.35, 18.052], [6.077, 2.862, 19.501], [0.837, 10.039, 19.173], [0.49, 8.228, 23.708], [6.966, 8.183, 20.188], [5.691, 9.978, 21.756], [6.181, 9.991, 19.587], [6.744, 6.174, 17.713], [0.257, 6.432, 19.498], [0.445, 2.977, 21.749], [5.739, 1.228, 23.712], [2.973, 2.978, 21.949], [8.551, 8.23, 23.766], [4.445, 2.977, 23.339], [9.774, 1.14, 19.27], [7.108, 1.229, 22.241], [3.298, 1.229, 23.762], [2.753, 10.108, 18.554], [1.508, 6.169, 12.382], [7.11, 4.729, 22.239], [1.955, 8.633, 13.249], [5.93, 6.599, 19.436], [8.797, 1.239, 17.441], [0.442, 9.977, 21.75], [6.706, 4.754, 20.047], [0.443, 6.478, 21.75], [8.552, 4.731, 23.764], [1.103, 2.464, 16.222], [7.106, 8.229, 22.242], [1.86, 4.726, 22.234], [0.441, 0.744, 17.117], [2.792, 4.75, 18.462], [0.224, 2.886, 19.708], [5.738, 0.128, 16.188], [4.442, 9.978, 23.34], [0.774, 8.796, 17.528], [8.737, 10.288, 16.011], [9.631, 4.452, 19.295], [9.465, 5.946, 14.2], [1.859, 1.228, 22.233], [9.696, 6.478, 23.337], [9.854, 7.768, 14.656], [5.74, 4.727, 23.709], [1.208, 8.233, 20.063], [4.443, 6.477, 23.339], [5.694, 2.977, 21.755], [4.14, 0.623, 15.298], [2.769, 9.636, 15.536], [9.263, 6.684, 18.292], [3.298, 8.228, 23.761], [1.799, 1.291, 20.079], [0.49, 1.229, 23.705], [4.166, 3.328, 18.939], [2.661, 0.811, 12.798], [7.551, 10.18, 18.2], [8.363, 4.964, 17.622], [2.97, 9.978, 21.95], [8.219, 9.979, 21.953], [5.738, 8.228, 23.714], [7.004, 8.521, 14.382], [4.863, 1.012, 19.113], [2.5, 4.451, 16.459], [4.059, 6.263, 18.862], [4.039, 7.002, 12.811], [3.184, 5.544, 12.03], [1.596, 2.952, 18.236], [6.79, 8.779, 16.473], [7.073, 1.274, 20.218], [4.504, 1.261, 11.959], [0.645, 5.022, 14.786], [0.259, 9.465, 15.521], [3.115, 1.618, 16.784], [3.093, 8.126, 17.446], [0.331, 0.116, 11.923], [6.812, 9.566, 12.972], [0.828, 2.58, 12.2], [8.432, 5.32, 15.682], [3.657, 8.249, 14.168], [3.295, 4.961, 14.126], [9.732, 3.011, 16.77], [4.675, 2.344, 14.218], [1.597, 4.722, 20.125], [3.183, 1.499, 18.625]]}, "structure_after_r2SCAN": {"cell_angstrom": [10.5, 10.5, 29.0], "elements": "O O O Si O Si Si Si Si O O O Si O O Si O O Si O Si O O Si O Si O Si O Si O O O O O Si O O Si O Si O O O O O O Si O O O O O O O Si O Si Si Si Si O Si O O O O O Si O O O O Hf O Hf Hf O O O O O O O O O Hf Hf O O O Hf O Hf O O O O Hf O Hf O O O Hf O Hf Hf O O O O Hf Hf Hf O Hf Hf O Hf O O O Hf Hf Hf O O O Hf O Hf O O O O O O O O Hf O O O O O O O O Ti O Ce O Ce O Ce O Ce O Ti O O Ti O O O O Ti", "tags": "101001111001011111000011000010001111110101010010000100011110101101010100221221221222211121211122222122112111212212211112111122121221112121111222111111111111111111111111", "positions_angstrom": [[2.83, 5.192, 10.199], [8.64, 5.703, 7.515], [2.414, 9.831, 9.077], [5.654, 4.928, 6.705], [6.681, 10.021, 8.814], [5.943, 0.924, 9.05], [1.087, 1.132, 12.924], [1.465, 7.716, 11.939], [1.582, 4.79, 9.229], [6.353, 4.644, 8.151], [8.553, 8.902, 7.396], [2.154, 2.614, 14.393], [1.719, 0.686, 8.496], [6.875, 1.048, 12.306], [4.714, 7.992, 9.502], [7.572, 2.179, 11.321], [4.79, 9.915, 13.534], [9.141, 2.132, 10.914], [2.967, 1.622, 5.926], [2.766, 3.223, 5.615], [8.082, 9.222, 8.894], [2.188, 3.916, 7.984], [7.476, 7.815, 9.512], [0.217, 2.52, 10.67], [8.873, 7.211, 5.367], [7.969, 4.474, 8.361], [9.904, 9.843, 5.355], [2.728, 4.519, 6.569], [8.473, 5.715, 12.412], [0.227, 0.651, 5.896], [0.451, 7.987, 6.737], [4.494, 1.259, 5.433], [7.047, 3.62, 11.881], [9.209, 9.808, 9.893], [8.265, 4.684, 9.914], [3.117, 8.362, 9.279], [1.144, 1.552, 9.735], [6.098, 8.695, 11.553], [8.563, 2.838, 5.974], [3.656, 3.468, 12.153], [8.208, 5.837, 5.944], [6.792, 1.985, 9.918], [2.876, 1.287, 7.521], [8.569, 9.504, 12.478], [8.455, 3.114, 7.587], [5.592, 3.574, 5.839], [0.46, 0.923, 14.411], [9.53, 8.482, 6.183], [0.432, 0.506, 7.512], [6.58, 5.996, 5.896], [1.726, 0.815, 5.234], [2.449, 7.884, 10.669], [4.114, 5.325, 6.83], [0.811, 6.047, 8.523], [7.326, 1.817, 5.558], [6.081, 7.62, 10.336], [4.706, 7.848, 15.661], [9.754, 9.504, 11.413], [2.114, 5.358, 15.157], [1.43, 6.865, 7.271], [3.459, 3.266, 13.768], [1.761, 5.754, 6.12], [7.501, 5.102, 11.3], [0.429, 3.978, 10.02], [8.563, 4.352, 5.288], [10.464, 8.051, 11.448], [5.712, 1.647, 7.672], [4.597, 0.657, 9.902], [5.797, 2.002, 6.101], [6.213, 6.078, 10.931], [2.737, 7.598, 7.901], [9.898, 2.016, 5.592], [8.242, 2.86, 21.845], [9.716, 9.859, 23.23], [2.39, 6.93, 15.34], [9.718, 2.859, 23.23], [1.879, 8.108, 22.127], [5.236, 8.48, 18.297], [0.512, 4.607, 23.597], [2.992, 6.358, 21.842], [7.386, 2.784, 17.879], [5.713, 6.36, 21.648], [8.571, 1.11, 23.658], [3.32, 4.609, 23.656], [8.24, 6.362, 21.846], [1.605, 6.231, 17.949], [6.074, 2.736, 19.415], [0.846, 9.933, 19.064], [0.511, 8.109, 23.6], [6.993, 8.066, 20.082], [5.712, 9.859, 21.649], [6.195, 9.875, 19.505], [6.763, 6.126, 17.632], [0.277, 6.309, 19.403], [0.466, 2.858, 21.642], [5.76, 1.108, 23.605], [2.994, 2.859, 21.842], [8.572, 8.111, 23.659], [4.466, 2.858, 23.232], [9.78, 1.024, 19.192], [7.129, 1.11, 22.134], [3.319, 1.11, 23.655], [2.764, 10.004, 18.433], [1.522, 6.108, 12.32], [7.131, 4.61, 22.132], [1.923, 8.549, 13.25], [5.925, 6.494, 19.358], [8.797, 1.128, 17.359], [0.463, 9.858, 21.643], [6.731, 4.639, 19.914], [0.464, 6.359, 21.643], [8.572, 4.612, 23.657], [1.103, 2.342, 16.138], [7.127, 8.11, 22.135], [1.881, 4.607, 22.127], [0.437, 0.618, 17.045], [2.801, 4.63, 18.362], [0.23, 2.77, 19.609], [5.761, -0.02, 16.157], [4.463, 9.858, 23.233], [0.794, 8.678, 17.425], [8.737, 10.199, 15.909], [9.637, 4.337, 19.231], [9.423, 5.842, 14.181], [1.88, 1.109, 22.126], [9.716, 6.359, 23.23], [9.756, 7.65, 14.701], [5.761, 4.608, 23.602], [1.24, 8.119, 19.936], [4.464, 6.358, 23.232], [5.715, 2.858, 21.648], [4.193, 0.531, 15.264], [2.82, 9.541, 15.469], [9.286, 6.56, 18.193], [3.318, 8.109, 23.654], [1.816, 1.177, 19.976], [0.511, 1.11, 23.598], [4.177, 3.206, 18.814], [2.666, 0.762, 12.711], [7.585, 10.022, 18.116], [8.341, 4.846, 17.587], [2.991, 9.859, 21.842], [8.24, 9.86, 21.846], [5.759, 8.109, 23.607], [6.972, 8.397, 14.318], [4.865, 0.894, 19.065], [2.484, 4.341, 16.369], [4.068, 6.147, 18.738], [4.036, 6.94, 12.76], [3.199, 5.474, 11.991], [1.607, 2.831, 18.145], [6.848, 8.615, 16.437], [7.096, 1.152, 20.108], [4.533, 1.179, 11.918], [0.632, 4.95, 14.698], [0.275, 9.354, 15.422], [3.125, 1.522, 16.693], [3.099, 8.004, 17.388], [0.335, 0.08, 11.906], [6.828, 9.515, 12.969], [0.795, 2.554, 12.18], [8.395, 5.165, 15.634], [3.661, 8.159, 14.143], [3.298, 4.876, 14.066], [9.751, 2.896, 16.716], [4.673, 2.261, 14.174], [1.614, 4.603, 20.017], [3.19, 1.397, 18.544]]}, "run_times": ["melt and quench of 2 cells with the learned potential PET-MAD, 64 runs (168 atoms): 2,435 to 5,540 s each on 4 vCPUs (AMD EPYC, Intel Xeon).", "r²SCAN relaxation, 128 runs (168 atoms): 388 to 6,854 s each on 16 vCPUs (AMD EPYC, Intel Xeon).", "HSE06 single point, 3 runs (168 atoms): 588 to 840 s each on 16 vCPUs (AMD EPYC)."]}